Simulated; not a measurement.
{"property": "core-level binding energies and their shifts (XPS)", "surface": "amorphous SiO₂ with 4.1 OH per nm²", "species": "What this step leaves on the surface.", "step": "First ligand exchange, on amorphous SiO₂ with 4.1 OH per nm²: Si(nPr)Cl₃ binds at O–H and loses nPr as C₃H₈", "equation": "O–H* + Si(nPr)Cl₃ → O–SiCl₃* + C₃H₈", "notation": "A star marks what is bound to the surface. nPr is propyl.", "molecules": ["Si(nPr)Cl₃, trichloro(propyl)silane", "C₃H₈, propane"], "structure_from": "r²SCAN+rVV10 in our DFT code relaxed it, after a search with a learned potential. In that functional the step's energy is -1.43 eV, where a negative one is downhill. That doesn't show that the step occurs, and the product may have lower forms.", "series": ["Core levels after a step on several surfaces: Si(nPr)Cl₃ binds at X–H and loses nPr as C₃H₈, changing the surface", "Core levels after a step on amorphous SiO₂ with 4.1 OH per nm²: SiCl₃L binds at O–H and loses L as HL, changing the ligand L", "Core levels after a step on amorphous SiO₂ with 4.1 OH per nm²: a precursor of Si binds at O–H and loses nPr as C₃H₈, changing the rest of the precursor", "Core levels after a step on amorphous SiO₂ with 4.1 OH per nm²: Si(nPr)Cl₃ binds at O–H and loses L as HL, changing which ligand L reacts"], "slab": "The slab was cut from a glass that the learned potential PET-MAD-S 1.6 quenched from the melt, and that r²SCAN+rVV10 relaxed to zero stress. Its lower part is held, and the cut bonds there are capped with H or OH. That potential chose which silanols to condense, and annealed the top, and r²SCAN+rVV10 then chose among several forms. Here its cell has 60 O, 30 Si, 11 H and 3 Cl in all, on 1.45 nm², which makes 0.69 of the added species per nm². This is one patch of 1.5 nm² of one glass, whose sites differ from each other and from other patches'. It has strained small rings, and hollows about 5 Å deep. The clean face is metastable, as a rearranged form of a slab of 101 atoms lies about 1.6 eV lower in r²SCAN+rVV10.", "definition": "A binding energy is the energy that takes one electron out of that atom's core shell, with the other electrons relaxed and the nuclei held, as in the main line of an X-ray photoelectron spectrum (XPS). It counts from the clean face's vacuum level, with the substrate's own lines held where they are on the clean face, as spectra are aligned in practice. A measured spectrum counts from the sample's Fermi level, and so lies several eV lower, so it's the distances between the lines here, the substrate's included, that compare with one. A shift is this line less the other, so that a positive one is a higher binding energy. Its initial-state part is the change in the depth of the shell's Kohn–Sham level without a hole, and its final-state part is the rest, which is negative where the hole is better screened. Satellites, multiplets and vibrations are left out.", "method": "Plane-wave PAW DFT in VASP 6.6.1, in r²SCAN, HSE06 and PBEsol, all on that one structure, with a cutoff of 450 eV, real-space projectors, Gaussian smearing of 0.05 eV, the Γ point, and the Coulomb kernel cut off across the vacuum. The PAW files are O, Si_GW, H and Cl_GW. Each energy is the difference of two self-consistent total energies, with and without the hole (ΔSCF). The hole is spherical and has no spin, and the rest of the core is frozen. The runs have no spin. The electron leaves the slab. Our own classical correction turns the thin slab, with a hole in every cell, into a thick solid with one hole. It treats the hole as a charge in a layered dielectric (after Komsa and Pasquarello, Phys. Rev. Lett. 110, 095505, 2013), whose permittivity is the slab's own answer to a field in r²SCAN. With a hole the bands' fillings are held, with few or no empty bands, so VASP's warnings of too few bands and of their order are expected. The energy is minimised until a step gains under 3 meV, or for at most 16 steps (twice, if those still gain over 30), in PBEsol from the ground state's orbitals, and then in each other functional from the last one's. That aims at the state which grows out of the ground state, though where the hole pulls an empty level down, electrons can drift into it. Charges are Bader's, from critic2, and count the hole's own. They're only a rough guide to a shift, since a hole makes its atom's basin swell, and the border between two atoms of one element moves easily. So a species' gain of Bader electrons overstates what the hole draws from the slab, most of all where its atom is bonded to the surface. A bond here is a distance within about 0.4 Å of the sum of two covalent radii. For H that is 0.3 Å, so a line's fragment may be named without an H that bridges to the surface.", "scale": "The calculation gives only differences, so each functional is made to match one measured line of each element, which no shift depends on: Si 2p3/2 at 107.1 eV in SiH4 gas (our estimate from the 107.3 eV that Ozaki et al., 2016 give for Si 2p, which we take for the doublet's centre); Cl 2p3/2 at 207.39 eV in HCl gas (as given by Beach, 1985); O 1s at 539.9 eV in H2O gas (as given by Ozaki et al., 2016).", "known_errors": "Our lab check was on OH, water and small molecules on oxides, half of them on TiO₂. r²SCAN missed 14 measured shifts between two lines of one element in one sample by 0.30 eV on average, or 11% of their mean size (HSE06 by 0.31 eV and PBEsol by 0.29 eV), and by 1.1 at most, and had the right sign in 14 of the 14 of 0.2 eV or more. It missed 4 distances between lines of unlike elements by 0.34 eV on average, or 0.16% (HSE06 by 0.26 eV and PBEsol by 0.53 eV), and by 0.5 at most. That met our own marks. It had no case like this one, with such a species on this sort of substrate, so these values' errors may be larger. On the molecules by which we chose the PAW files, r²SCAN's shifts differed on average from those of all-electron PySCF, whose whole core relaxes, by 0.18 eV for Si (7%; 6 molecules; 0.11 eV in the final-state part alone), 0.09 eV for Cl (3%; 7 molecules; 0.03 eV in the final-state part alone) and 0.03 eV for O (2%; 8 molecules; 0.05 eV in the final-state part alone). In tests on a few insulators and semiconductors, a line moved by 0.03 eV on average and 0.16 at most with the holes twice as far apart, at the same coverage (21 holes, in PBEsol); by 0.03 eV on average and 0.10 at most with a thicker slab (9 holes, in PBEsol); by 0.01 eV on average and 0.08 at most with a finer k-mesh (15 holes, in PBEsol); by 0.03 eV on average and 0.13 at most with a cutoff of 600 eV and exact projectors (9 holes, in r²SCAN). Between our thin slabs of one compound, the distance of the substrate's own lines from each other varies by up to about 0.4 eV (0.7 in SrTiO₃). No shift of a surface species from a free molecule was checked against measurements, and such a one also has the error of the face's vacuum level. The lines are for this coverage, and include the field of the species in the other cells. In three PBEsol tests outside metals, a quarter of the coverage moved a line by 0.14 to 0.37 eV, or 14 to 27% of the species' change to the vacuum level. A line also depends on its structure: bonds 0.02 Å shorter moved one molecule's Hf 4f by 0.22 eV.", "substrate": {"about": "Its own lines are of a hole on one atom near the clean slab's middle, which is only 5 Å under its outermost atoms, moved by their initial-state shifts to the mean of that element's atoms there.", "binding_energy_eV": {"Si 2p3/2": {"r²SCAN": 108.86, "HSE06": 108.91, "PBEsol": 108.59}, "O 1s": {"r²SCAN": 538.2, "HSE06": 538.17, "PBEsol": 538.16}}, "standard_deviation_of_those_atoms'_levels_in_r²SCAN_eV": {"Si": 0.18, "O": 0.16}, "electronic_permittivity_in_the_slab's_middle_in_r²SCAN": 2.3, "change_of_the_vacuum_level_from_the_clean_face's_in_r²SCAN_eV": 0.22}, "lines": [{"line": "Si 2p3/2", "atom": "Si1", "which_is": "Si in Cl3Si, bonded to 3 Cl, and to O of the surface", "atoms_like_it_with_itself": 1, "bond_lengths_ang": {"Cl": [2.01, 2.02, 2.05], "surface O": [1.6]}, "height_over_the_clean_face's_outermost_heavy_atom_ang": 0.4, "binding_energy_eV": {"r²SCAN": 109.6, "HSE06": 109.67, "PBEsol": 109.33}, "shifts": [{"from": "the substrate's own line", "eV": {"r²SCAN": 0.74, "HSE06": 0.76, "PBEsol": 0.74}, "initial-state_part_in_r²SCAN_eV": 1.01, "final-state_part_in_r²SCAN_eV": -0.27}, {"from": "free Si(nPr)Cl3's Si bonded to C and 3 Cl", "eV": {"r²SCAN": 0.7, "HSE06": 0.69, "PBEsol": 0.57}, "initial-state_part_in_r²SCAN_eV": 1.12, "final-state_part_in_r²SCAN_eV": -0.42}], "in_r²SCAN": {"bader_charge_without_and_with_the_hole_e": [3.0, 2.68], "species'_gain_of_bader_electrons_with_the_hole": 0.22, "correction_for_the_hole's_images_already_included_eV": 2.41}}, {"line": "Cl 2p3/2", "atom": "Cl2", "which_is": "Cl in Cl3Si, bonded to Si", "atoms_like_it_with_itself": 3, "bond_lengths_ang": {"Si": [2.02]}, "height_over_the_clean_face's_outermost_heavy_atom_ang": 2.1, "binding_energy_eV": {"r²SCAN": 206.24, "HSE06": 206.25, "PBEsol": 206.18}, "shifts": [{"from": "free Si(nPr)Cl3's Cl bonded to Si", "eV": {"r²SCAN": 0.09, "HSE06": 0.1, "PBEsol": 0.05}, "initial-state_part_in_r²SCAN_eV": 0.54, "final-state_part_in_r²SCAN_eV": -0.45}], "in_r²SCAN": {"bader_charge_without_and_with_the_hole_e": [-0.73, 0.06], "species'_gain_of_bader_electrons_with_the_hole": 0.09, "range_of_the_like_atoms'_initial-state_shifts_from_this_one_eV": [-0.03, 0.22], "correction_for_the_hole's_images_already_included_eV": 2.52}}, {"line": "O 1s", "atom": "O3", "which_is": "surface O bonded to Si, and to Si of the species", "atoms_like_it_with_itself": 1, "bond_lengths_ang": {"Si": [1.62], "species Si": [1.6]}, "height_over_the_clean_face's_outermost_heavy_atom_ang": -0.4, "binding_energy_eV": {"r²SCAN": 538.54, "HSE06": 538.52, "PBEsol": 538.51}, "shifts": [{"from": "the substrate's own line", "eV": {"r²SCAN": 0.34, "HSE06": 0.35, "PBEsol": 0.35}, "initial-state_part_in_r²SCAN_eV": 0.32, "final-state_part_in_r²SCAN_eV": 0.02}], "in_r²SCAN": {"bader_charge_without_and_with_the_hole_e": [-1.62, -0.9], "correction_for_the_hole's_images_already_included_eV": 2.32}}], "agreement_of_the_functionals": {"shifts_whose_sign_they_agree_on": 3, "shifts_whose_sign_they_disagree_on": 0, "other_shifts_within_0.1_eV_of_zero_in_one_or_more": 1, "their_mean_span": "0.05 eV, or 11% of the shifts' mean size"}, "clean_face's_top_atoms'_binding_energies_in_r²SCAN_eV": ["O bonded to H and Si, 0.0 Å deep: 537.80", "O bonded to H and Si, 0.4 Å deep: 538.92", "Si bonded to 4 O, 1.7 Å deep: 108.88", "O bonded to 2 Si, 2.8 Å deep: 538.15"], "structure": {"about": "In Å, with z along the outward normal. The atoms with lines are numbered, and the rest of the species and the slab's nearest atoms follow.", "cell_ang": [[12.048, 0.0, 0.0], [-0.184, 12.041, 0.0], [0.0, 0.0, 23.0]], "atoms": ["Si1 0.00 0.00 0.00", "Cl2 -0.72 0.90 1.66", "O3 -1.20 -0.63 -0.84", "Cl 0.96 1.42 -1.12", "Cl 1.33 -1.44 0.47", "Si -2.12 -0.79 -2.16", "H -0.57 3.24 -0.68", "O -1.70 0.35 -3.21", "O -1.86 -2.30 -2.74", "O -3.66 -0.53 -1.78", "O 1.34 3.10 -3.97", "O -1.30 3.85 -0.76", "O 1.59 0.44 -4.40", "O 2.11 -4.02 -1.73"]}, "run_times": ["the ground state of a slab in VASP, in PBEsol and then r²SCAN and then HSE06, with its answer to a field (104 atoms): 843 s on 16 vCPUs (Intel Xeon).", "a core hole of a slab in VASP, in PBEsol and then r²SCAN and then HSE06, 3 runs (104 atoms): 519 to 1,118 s each on 16 vCPUs (AMD EPYC)."]}